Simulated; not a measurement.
{"material": "amorphous Tm₂O₃ on 3C-SiC", "family": "amorphous insulators on silicon, germanium and other cubic channels", "design": {"channel": "3C-SiC", "host": "Tm", "guest": null, "share": 0.4, "nitrogen": 0}, "what": "one periodic stack of amorphous Tm₂O₃ and 3C-SiC(001), with two interfaces", "formula": "Tm32C60O68Si70", "method": "A stack is periodic, with two abrupt interfaces on 3C-SiC(001), and has no native oxide, interlayer, hydrogen or fixed charge. Both of the channel's faces end in Si. The insulator has just enough extra anions to take the electrons of the faces' cut bonds. The insulator was melted and quenched between the faces by the learned potential PET-MAD, with every mass set to 25 u, under restraints that keep the channel whole, its back bonds free of anions, the anions apart and the film unpolarised. Then r²SCAN relaxed it for up to about eight steps at one k-point, with the channel's inner planes held, and lined up the two sides by the potentials at their atoms. The insulator's edges are medians over 6 cells of the glass alone, which PET-MAD quenched and r²SCAN relaxed. They are from PBE0 with 1/ε∞ of exact exchange, in one snapshot of PET-MAD's zero-point and 300 K vibrations. The channel's edges are HSE06's at r²SCAN's lattice, with the valence edge raised as spin–orbit coupling raises r²SCAN's. The code is our DFT code, but for the channel's lattice and spin–orbit shift and the glass's ε∞, which are VASP's.", "check_against_measurements": {"summary": "This method failed its check, against internal photoemission from one group on 12 channels and photoemission from seven groups on silicon. Between channels, a change in the insulator's conduction edge over the channel's valence edge was 0.68 eV off (root mean square), where 0.5 was allowed and predicting no change gives 0.70. A change of insulator was 0.69 eV off for electrons, against 0.64, and 0.87 for holes, against 0.92. Without silica, both were about twice as far off as predicting no change. Against internal photoemission, the conduction edges of insulators other than silica lay 0.5 eV too low on silicon, on average, and 0.5 eV too high on germanium. Barriers for holes were 0.7 eV too high on average, and Al₂O₃'s and HfO₂'s on silicon 0.9 to 2.3 eV too high. Nine of the alloy channels weren't compared, SiGe among them. The channel's gap, which the barrier for electrons subtracts, is unchecked, as are the density, the permittivity and the bonds.", "properties": {}}, "known_limit": "Where our DFT code holds a lanthanide's 4f shell in the core, it uses pslibrary's PAW files with an added f projector. That projector was set by agreement with VASP, so a repeat in VASP isn't wholly independent.", "caveats": ["The potential feels no long-range field, and it sets where the ions near the interface end up, and so the interface's dipole. Melting eight pairs again in r²SCAN moved their mean barriers by up to 0.7 eV, and the standard errors leave that out.", "A stack has a gap if r²SCAN gives it over 0.3 eV at its one k-point. The others are averaged in, and the mean is unsound if they are the majority.", "The learned potential treated Tm as Lu. DFT has Tm with its 4f shell in the core, so the edges leave out any 4f levels.", "By our own rule, a cell is partly crystallised if its cations' strongest Bragg peak is over half a perfect crystal's. Glassy ones have 0.15 to 0.4 of it, and some lie between.", "The hybrid's gaps of these glasses can miss those of real films by about 2 eV either way. Silica's is 9.9 eV against a measured 8.9 (Afanas'ev and Stesmans, 2000)."], "this_stack": {"electron_barrier_ev": 2.715, "hole_barrier_ev": 0.721, "r2scan_gap_at_one_k_point_ev": 2.068}, "mean_of_all_stacks": {"electron_barrier_ev": 2.853, "hole_barrier_ev": 0.583, "percent_with_a_gap": 100.0}, "partly_crystallised": false, "strongest_bragg_peak_of_the_cations": 0.498, "mean_atom_of_the_channel_faces": {"bonds_to_insulator_anions": 2.0, "bonds_to_insulator_cations": 0.0, "bonds_along_the_face": 0.0, "share_with_under_four_bonds": 0.0}, "largest_force_left_ev_angstrom": 0.103, "quench_ps": 13.8, "structure_from_learned_potential": {"lattice_angstrom": [[8.708, 4.354, 0.0], [-4.354, 8.708, 0.0], [0.0, 0.0, 29.675]], "sites_fractional": [["Si", 0.9741, 0.0021, 0.445], ["Si", 0.3378, 0.1016, 0.4469], ["Si", 0.1977, 0.3985, 0.4396], ["Si", 0.4896, 0.4982, 0.437], ["Si", 0.4213, 0.8013, 0.4414], ["Si", 0.6974, 0.899, 0.4343], ["Si", 0.6224, 0.2079, 0.4351], ["Si", 0.9053, 0.3046, 0.4336], ["Si", 0.7735, 0.5915, 0.4346], ["Si", 0.0635, 0.6935, 0.4471], ["C", 0.2543, 0.2433, 0.4077], ["C", 0.3567, 0.9512, 0.4065], ["C", 0.45, 0.6508, 0.4024], ["C", 0.5514, 0.3517, 0.4017], ["C", 0.6552, 0.0533, 0.4006], ["C", 0.7426, 0.7466, 0.4004], ["C", 0.8446, 0.45, 0.4001], ["C", 0.9502, 0.1476, 0.4028], ["C", 0.0463, 0.8516, 0.4094], ["C", 0.144, 0.5544, 0.4072], ["Si", 0.1039, 0.1957, 0.3678], ["Si", 0.2004, 0.9006, 0.3701], ["Si", 0.296, 0.6031, 0.3677], ["Si", 0.3994, 0.2979, 0.3667], ["Si", 0.5003, 0.001, 0.3661], ["Si", 0.5955, 0.6985, 0.3644], ["Si", 0.6976, 0.3998, 0.364], ["Si", 0.8034, 0.1004, 0.3647], ["Si", 0.9, 0.7998, 0.367], ["Si", 0.9995, 0.5021, 0.3662], ["C", 0.15, 0.05, 0.3301], ["C", 0.45, 0.15, 0.3301], ["C", 0.35, 0.45, 0.3301], ["C", 0.65, 0.55, 0.3301], ["C", 0.55, 0.85, 0.3301], ["C", 0.85, 0.95, 0.3301], ["C", 0.75, 0.25, 0.3301], ["C", 0.05, 0.35, 0.3301], ["C", 0.95, 0.65, 0.3301], ["C", 0.25, 0.75, 0.3301], ["Si", 0.0, 0.0, 0.2934], ["Si", 0.3, 0.1, 0.2934], ["Si", 0.2, 0.4, 0.2934], ["Si", 0.5, 0.5, 0.2934], ["Si", 0.4, 0.8, 0.2934], ["Si", 0.7, 0.9, 0.2934], ["Si", 0.6, 0.2, 0.2934], ["Si", 0.9, 0.3, 0.2934], ["Si", 0.8, 0.6, 0.2934], ["Si", 0.1, 0.7, 0.2934], ["C", 0.25, 0.25, 0.2568], ["C", 0.35, 0.95, 0.2568], ["C", 0.45, 0.65, 0.2568], ["C", 0.55, 0.35, 0.2568], ["C", 0.65, 0.05, 0.2568], ["C", 0.75, 0.75, 0.2568], ["C", 0.85, 0.45, 0.2568], ["C", 0.95, 0.15, 0.2568], ["C", 0.05, 0.85, 0.2568], ["C", 0.15, 0.55, 0.2568], ["Si", 0.1, 0.2, 0.2201], ["Si", 0.2, 0.9, 0.2201], ["Si", 0.3, 0.6, 0.2201], ["Si", 0.4, 0.3, 0.2201], ["Si", 0.5, 1.0, 0.2201], ["Si", 0.6, 0.7, 0.2201], ["Si", 0.7, 0.4, 0.2201], ["Si", 0.8, 0.1, 0.2201], ["Si", 0.9, 0.8, 0.2201], ["Si", 1.0, 0.5, 0.2201], ["C", 0.15, 0.05, 0.1834], ["C", 0.45, 0.15, 0.1834], ["C", 0.35, 0.45, 0.1834], ["C", 0.65, 0.55, 0.1834], ["C", 0.55, 0.85, 0.1834], ["C", 0.85, 0.95, 0.1834], ["C", 0.75, 0.25, 0.1834], ["C", 0.05, 0.35, 0.1834], ["C", 0.95, 0.65, 0.1834], ["C", 0.25, 0.75, 0.1834], ["Si", 0.0, 0.0, 0.1467], ["Si", 0.3, 0.1, 0.1467], ["Si", 0.2, 0.4, 0.1467], ["Si", 0.5, 0.5, 0.1467], ["Si", 0.4, 0.8, 0.1467], ["Si", 0.7, 0.9, 0.1467], ["Si", 0.6, 0.2, 0.1467], ["Si", 0.9, 0.3, 0.1467], ["Si", 0.8, 0.6, 0.1467], ["Si", 0.1, 0.7, 0.1467], ["C", 0.25, 0.25, 0.11], ["C", 0.35, 0.95, 0.11], ["C", 0.45, 0.65, 0.11], ["C", 0.55, 0.35, 0.11], ["C", 0.65, 0.05, 0.11], ["C", 0.75, 0.75, 0.11], ["C", 0.85, 0.45, 0.11], ["C", 0.95, 0.15, 0.11], ["C", 0.05, 0.85, 0.11], ["C", 0.15, 0.55, 0.11], ["Si", 0.099, 0.1992, 0.0746], ["Si", 0.1951, 0.8987, 0.0724], ["Si", 0.3001, 0.5989, 0.0725], ["Si", 0.4058, 0.299, 0.0722], ["Si", 0.5009, 0.0002, 0.0739], ["Si", 0.5993, 0.7, 0.0737], ["Si", 0.6943, 0.4005, 0.0712], ["Si", 0.7974, 0.1024, 0.0725], ["Si", 0.9046, 0.7999, 0.0727], ["Si", 0.0007, 0.501, 0.0741], ["C", 0.1457, 0.0517, 0.0362], ["C", 0.4529, 0.1457, 0.0354], ["C", 0.3578, 0.4486, 0.0344], ["C", 0.6469, 0.5556, 0.0344], ["C", 0.55, 0.8502, 0.0374], ["C", 0.8541, 0.9507, 0.0362], ["C", 0.7402, 0.2502, 0.0324], ["C", 0.0487, 0.3494, 0.0387], ["C", 0.9545, 0.6485, 0.0345], ["C", 0.2428, 0.7485, 0.0341], ["Si", 0.9904, 0.0272, 0.9984], ["Si", 0.3006, 0.0968, 0.0022], ["Si", 0.2059, 0.3803, 0.0045], ["Si", 0.4961, 0.5302, 0.9931], ["Si", 0.3939, 0.8134, 0.0018], ["Si", 0.7057, 0.8877, 0.0027], ["Si", 0.5955, 0.1669, 0.9905], ["Si", 0.8939, 0.3156, 0.0019], ["Si", 0.801, 0.6009, 0.0004], ["Si", 0.1065, 0.6696, 0.994], ["O", 0.9156, 0.6138, 0.874], ["O", 0.438, 0.6802, 0.973], ["Tm", 0.162, 0.282, 0.8065], ["O", 0.3264, 0.1209, 0.5907], ["O", 0.6844, 0.5074, 0.6295], ["O", 0.3537, 0.8256, 0.7875], ["O", 0.5408, 0.4621, 0.9477], ["O", 0.5347, 0.9193, 0.5872], ["O", 0.5284, 0.2905, 0.5805], ["Tm", 0.7682, 0.965, 0.5985], ["O", 0.765, 0.2588, 0.4635], ["O", 0.1007, 0.5943, 0.5873], ["O", 0.425, 0.5506, 0.5709], ["O", 0.0957, 0.7218, 0.4996], ["Tm", 0.8647, 0.2817, 0.7419], ["Tm", 0.0932, 0.1419, 0.9051], ["Tm", 0.5105, 0.0959, 0.5456], ["O", 0.0156, 0.9849, 0.8619], ["O", 0.9474, 0.1813, 0.9737], ["O", 0.8116, 0.4964, 0.7635], ["O", 0.5646, 0.8618, 0.4643], ["O", 0.6404, 0.0273, 0.7784], ["O", 0.3668, 0.3689, 0.776], ["O", 0.7043, 0.8004, 0.655], ["O", 0.1615, 0.5111, 0.9736], ["Tm", 0.1586, 0.0443, 0.5526], ["O", 0.7022, 0.6802, 0.5539], ["O", 0.6621, 0.7681, 0.7424], ["Tm", 0.1866, 0.9146, 0.7494], ["O", 0.9042, 0.0656, 0.7224], ["O", 0.3008, 0.0503, 0.4966], ["O", 0.6768, 0.09, 0.6494], ["O", 0.1012, 0.505, 0.8168], ["O", 0.8649, 0.4327, 0.5573], ["Tm", 0.8507, 0.4178, 0.8482], ["O", 0.0709, 0.7124, 0.9431], ["O", 0.3442, 0.9552, 0.9742], ["O", 0.9647, 0.6184, 0.6781], ["Tm", 0.1066, 0.5267, 0.8984], ["Tm", 0.0342, 0.1496, 0.6666], ["Tm", 0.9187, 0.2269, 0.5382], ["Tm", 0.0185, 0.5974, 0.7564], ["O", 0.3173, 0.5248, 0.8771], ["O", 0.8641, 0.3093, 0.6684], ["O", 0.83, 0.9351, 0.4641], ["O", 0.6343, 0.3684, 0.8449], ["Tm", 0.8846, 0.9942, 0.8054], ["O", 0.1599, 0.9576, 0.6748], ["O", 0.028, 0.0685, 0.4911], ["O", 0.9302, 0.2266, 0.8084], ["Tm", 0.0978, 0.7706, 0.6361], ["O", 0.3734, 0.7472, 0.653], ["O", 0.5256, 0.2087, 0.9445], ["O", 0.2423, 0.2377, 0.9736], ["O", 0.9425, 0.8266, 0.5903], ["Tm", 0.9684, 0.4533, 0.6278], ["O", 0.0429, 0.3542, 0.4632], ["Tm", 0.4596, 0.3492, 0.8921], ["O", 0.5285, 0.5276, 0.7065], ["O", 0.0207, 0.9592, 0.9508], ["Tm", 0.9175, 0.6629, 0.5444], ["O", 0.9706, 0.1073, 0.5987], ["O", 0.7303, 0.1053, 0.5442], ["O", 0.9999, 0.3346, 0.893], ["O", 0.7611, 0.7493, 0.9719], ["Tm", 0.2679, 0.6837, 0.5458], ["Tm", 0.5883, 0.8317, 0.8084], ["O", 0.3473, 0.4466, 0.465], ["Tm", 0.2992, 0.3393, 0.5904], ["O", 0.6675, 0.0194, 0.9723], ["Tm", 0.9103, 0.8198, 0.8998], ["Tm", 0.6163, 0.2968, 0.6594], ["Tm", 0.3071, 0.6088, 0.8121], ["Tm", 0.4411, 0.7269, 0.7216], ["O", 0.2351, 0.114, 0.7651], ["O", 0.5176, 0.6237, 0.8035], ["O", 0.9043, 0.6336, 0.4652], ["Tm", 0.5858, 0.4402, 0.7775], ["O", 0.4597, 0.9598, 0.7089], ["O", 0.8525, 0.4585, 0.9736], ["O", 0.4062, 0.2434, 0.6821], ["O", 0.2341, 0.8596, 0.5844], ["O", 0.6423, 0.2667, 0.7324], ["Tm", 0.7404, 0.6171, 0.694], ["Tm", 0.4528, 0.1446, 0.7497], ["O", 0.4935, 0.1655, 0.4672], ["O", 0.6357, 0.5391, 0.4651], ["Tm", 0.6416, 0.4676, 0.5587], ["O", 0.0801, 0.3614, 0.7358], ["O", 0.1557, 0.3468, 0.6461], ["Tm", 0.6982, 0.9674, 0.709], ["O", 0.1381, 0.2753, 0.5489], ["O", 0.341, 0.7406, 0.4821], ["Tm", 0.2788, 0.4114, 0.7085], ["O", 0.7597, 0.8683, 0.8489], ["Tm", 0.5534, 0.7096, 0.6096], ["O", 0.0057, 0.8187, 0.7718], ["O", 0.2375, 0.6251, 0.7353], ["O", 0.2652, 0.2251, 0.869], ["Tm", 0.3745, 0.9714, 0.6416]]}, "structure_after_r2scan": {"lattice_angstrom": [[8.708, 4.354, 0.0], [-4.354, 8.708, 0.0], [0.0, 0.0, 29.675]], "sites_fractional": [["Si", 0.976, 0.0021, 0.4453], ["Si", 0.3387, 0.1006, 0.4478], ["Si", 0.1984, 0.3979, 0.4403], ["Si", 0.4907, 0.4987, 0.4375], ["Si", 0.4229, 0.8013, 0.4419], ["Si", 0.6986, 0.8994, 0.4348], ["Si", 0.623, 0.2077, 0.4356], ["Si", 0.9054, 0.3047, 0.434], ["Si", 0.7752, 0.5924, 0.4352], ["Si", 0.0654, 0.6938, 0.4476], ["C", 0.2552, 0.2429, 0.4081], ["C", 0.3574, 0.9511, 0.4069], ["C", 0.451, 0.6507, 0.4025], ["C", 0.5522, 0.3517, 0.4021], ["C", 0.6557, 0.0535, 0.4009], ["C", 0.7432, 0.7468, 0.4006], ["C", 0.845, 0.4505, 0.4005], ["C", 0.9506, 0.1478, 0.403], ["C", 0.0471, 0.8512, 0.4095], ["C", 0.1444, 0.5541, 0.4075], ["Si", 0.1042, 0.1958, 0.3682], ["Si", 0.201, 0.9005, 0.3705], ["Si", 0.2966, 0.603, 0.3682], ["Si", 0.3999, 0.2979, 0.3673], ["Si", 0.5008, 0.0011, 0.3666], ["Si", 0.5962, 0.6987, 0.3647], ["Si", 0.6982, 0.4001, 0.3644], ["Si", 0.8037, 0.1005, 0.3651], ["Si", 0.9004, 0.7998, 0.3675], ["Si", 0.9998, 0.5022, 0.3667], ["C", 0.15, 0.05, 0.3301], ["C", 0.45, 0.15, 0.3301], ["C", 0.35, 0.45, 0.3301], ["C", 0.65, 0.55, 0.3301], ["C", 0.55, 0.85, 0.3301], ["C", 0.85, 0.95, 0.3301], ["C", 0.75, 0.25, 0.3301], ["C", 0.05, 0.35, 0.3301], ["C", 0.95, 0.65, 0.3301], ["C", 0.25, 0.75, 0.3301], ["Si", 0.0, 0.0, 0.2934], ["Si", 0.3, 0.1, 0.2934], ["Si", 0.2, 0.4, 0.2934], ["Si", 0.5, 0.5, 0.2934], ["Si", 0.4, 0.8, 0.2934], ["Si", 0.7, 0.9, 0.2934], ["Si", 0.6, 0.2, 0.2934], ["Si", 0.9, 0.3, 0.2934], ["Si", 0.8, 0.6, 0.2934], ["Si", 0.1, 0.7, 0.2934], ["C", 0.25, 0.25, 0.2568], ["C", 0.35, 0.95, 0.2568], ["C", 0.45, 0.65, 0.2568], ["C", 0.55, 0.35, 0.2568], ["C", 0.65, 0.05, 0.2568], ["C", 0.75, 0.75, 0.2568], ["C", 0.85, 0.45, 0.2568], ["C", 0.95, 0.15, 0.2568], ["C", 0.05, 0.85, 0.2568], ["C", 0.15, 0.55, 0.2568], ["Si", 0.1, 0.2, 0.2201], ["Si", 0.2, 0.9, 0.2201], ["Si", 0.3, 0.6, 0.2201], ["Si", 0.4, 0.3, 0.2201], ["Si", 0.5, 1.0, 0.2201], ["Si", 0.6, 0.7, 0.2201], ["Si", 0.7, 0.4, 0.2201], ["Si", 0.8, 0.1, 0.2201], ["Si", 0.9, 0.8, 0.2201], ["Si", 1.0, 0.5, 0.2201], ["C", 0.15, 0.05, 0.1834], ["C", 0.45, 0.15, 0.1834], ["C", 0.35, 0.45, 0.1834], ["C", 0.65, 0.55, 0.1834], ["C", 0.55, 0.85, 0.1834], ["C", 0.85, 0.95, 0.1834], ["C", 0.75, 0.25, 0.1834], ["C", 0.05, 0.35, 0.1834], ["C", 0.95, 0.65, 0.1834], ["C", 0.25, 0.75, 0.1834], ["Si", 0.0, 0.0, 0.1467], ["Si", 0.3, 0.1, 0.1467], ["Si", 0.2, 0.4, 0.1467], ["Si", 0.5, 0.5, 0.1467], ["Si", 0.4, 0.8, 0.1467], ["Si", 0.7, 0.9, 0.1467], ["Si", 0.6, 0.2, 0.1467], ["Si", 0.9, 0.3, 0.1467], ["Si", 0.8, 0.6, 0.1467], ["Si", 0.1, 0.7, 0.1467], ["C", 0.25, 0.25, 0.11], ["C", 0.35, 0.95, 0.11], ["C", 0.45, 0.65, 0.11], ["C", 0.55, 0.35, 0.11], ["C", 0.65, 0.05, 0.11], ["C", 0.75, 0.75, 0.11], ["C", 0.85, 0.45, 0.11], ["C", 0.95, 0.15, 0.11], ["C", 0.05, 0.85, 0.11], ["C", 0.15, 0.55, 0.11], ["Si", 0.0989, 0.1989, 0.0747], ["Si", 0.1954, 0.8985, 0.0726], ["Si", 0.3003, 0.5985, 0.0725], ["Si", 0.4058, 0.2988, 0.0725], ["Si", 0.5011, 0.0001, 0.0739], ["Si", 0.5994, 0.7003, 0.0739], ["Si", 0.6946, 0.4005, 0.0714], ["Si", 0.7973, 0.1024, 0.0724], ["Si", 0.9047, 0.7999, 0.0727], ["Si", 0.0008, 0.5011, 0.0741], ["C", 0.1463, 0.0513, 0.0369], ["C", 0.4528, 0.1461, 0.0363], ["C", 0.3581, 0.448, 0.0353], ["C", 0.6475, 0.5559, 0.0357], ["C", 0.5502, 0.8502, 0.0381], ["C", 0.854, 0.9505, 0.0369], ["C", 0.7398, 0.2504, 0.0332], ["C", 0.0487, 0.349, 0.0395], ["C", 0.9551, 0.649, 0.0352], ["C", 0.2433, 0.7484, 0.035], ["Si", 0.9912, 0.0263, 0.9994], ["Si", 0.3015, 0.0963, 0.003], ["Si", 0.2057, 0.3802, 0.0057], ["Si", 0.4981, 0.529, 0.9948], ["Si", 0.3946, 0.8118, 0.0028], ["Si", 0.7056, 0.8886, 0.0033], ["Si", 0.5944, 0.1683, 0.9915], ["Si", 0.8939, 0.3149, 0.003], ["Si", 0.8008, 0.6011, 0.0014], ["Si", 0.1078, 0.6703, 0.995], ["O", 0.9182, 0.611, 0.8766], ["O", 0.4392, 0.6781, 0.9747], ["Tm", 0.1727, 0.2854, 0.8066], ["O", 0.3296, 0.1167, 0.5915], ["O", 0.6955, 0.5046, 0.6305], ["O", 0.3622, 0.8413, 0.7922], ["O", 0.5486, 0.4602, 0.9503], ["O", 0.5414, 0.9171, 0.5885], ["O", 0.5338, 0.2875, 0.5829], ["Tm", 0.7742, 0.9624, 0.599], ["O", 0.7656, 0.2592, 0.4641], ["O", 0.1069, 0.59, 0.5886], ["O", 0.4312, 0.5463, 0.5734], ["O", 0.1001, 0.7195, 0.5], ["Tm", 0.873, 0.281, 0.7434], ["Tm", 0.0938, 0.1439, 0.906], ["Tm", 0.5143, 0.094, 0.5463], ["O", 0.0247, 0.9834, 0.8632], ["O", 0.9472, 0.1797, 0.9754], ["O", 0.8191, 0.4926, 0.768], ["O", 0.5661, 0.8624, 0.4648], ["O", 0.65, 0.0268, 0.7796], ["O", 0.3759, 0.3576, 0.7758], ["O", 0.7101, 0.7983, 0.6565], ["O", 0.1619, 0.5114, 0.9754], ["Tm", 0.1608, 0.0361, 0.5538], ["O", 0.7073, 0.6773, 0.5553], ["O", 0.6747, 0.768, 0.7447], ["Tm", 0.1954, 0.9142, 0.7498], ["O", 0.9158, 0.0622, 0.7252], ["O", 0.3027, 0.0481, 0.4973], ["O", 0.6835, 0.0868, 0.6505], ["O", 0.1116, 0.5085, 0.8206], ["O", 0.8703, 0.4319, 0.5586], ["Tm", 0.8539, 0.4164, 0.8487], ["O", 0.0758, 0.7129, 0.944], ["O", 0.3455, 0.9538, 0.9757], ["O", 0.974, 0.6159, 0.6803], ["Tm", 0.1111, 0.523, 0.8993], ["Tm", 0.0413, 0.1454, 0.6664], ["Tm", 0.924, 0.2266, 0.5382], ["Tm", 0.0262, 0.5955, 0.7591], ["O", 0.3264, 0.5348, 0.8807], ["O", 0.8721, 0.3044, 0.6705], ["O", 0.8314, 0.9358, 0.4643], ["O", 0.6365, 0.3729, 0.847], ["Tm", 0.8953, 0.9948, 0.8058], ["O", 0.1672, 0.9554, 0.6748], ["O", 0.0312, 0.0664, 0.4914], ["O", 0.9413, 0.2263, 0.8106], ["Tm", 0.109, 0.7653, 0.6376], ["O", 0.3775, 0.7437, 0.6551], ["O", 0.5206, 0.2089, 0.946], ["O", 0.2417, 0.2374, 0.9752], ["O", 0.9518, 0.8242, 0.5918], ["Tm", 0.9707, 0.4507, 0.6291], ["O", 0.0432, 0.3535, 0.4638], ["Tm", 0.4619, 0.355, 0.8934], ["O", 0.538, 0.5282, 0.7079], ["O", 0.0225, 0.9585, 0.9521], ["Tm", 0.923, 0.6608, 0.5455], ["O", 0.975, 0.1047, 0.5988], ["O", 0.7342, 0.1054, 0.5454], ["O", 0.9977, 0.3355, 0.8968], ["O", 0.7606, 0.7495, 0.9735], ["Tm", 0.2734, 0.6769, 0.5461], ["Tm", 0.5961, 0.8353, 0.81], ["O", 0.3481, 0.4472, 0.4656], ["Tm", 0.3032, 0.335, 0.5925], ["O", 0.6667, 0.0211, 0.9736], ["Tm", 0.9176, 0.8198, 0.9001], ["Tm", 0.6247, 0.2951, 0.6599], ["Tm", 0.3082, 0.6317, 0.8172], ["Tm", 0.4494, 0.7258, 0.7241], ["O", 0.2382, 0.1142, 0.7659], ["O", 0.514, 0.6272, 0.8012], ["O", 0.9059, 0.6339, 0.466], ["Tm", 0.588, 0.4397, 0.7785], ["O", 0.4655, 0.9555, 0.7105], ["O", 0.8525, 0.4583, 0.9757], ["O", 0.4132, 0.244, 0.6826], ["O", 0.2436, 0.8531, 0.585], ["O", 0.6502, 0.2655, 0.7335], ["Tm", 0.7486, 0.617, 0.6956], ["Tm", 0.4593, 0.143, 0.7499], ["O", 0.4946, 0.1667, 0.4681], ["O", 0.637, 0.5395, 0.4655], ["Tm", 0.6466, 0.4636, 0.5591], ["O", 0.0889, 0.3709, 0.7393], ["O", 0.1587, 0.3418, 0.6485], ["Tm", 0.7078, 0.9662, 0.7102], ["O", 0.1425, 0.2722, 0.5506], ["O", 0.3452, 0.7386, 0.4827], ["Tm", 0.2868, 0.4134, 0.7095], ["O", 0.7679, 0.8736, 0.8506], ["Tm", 0.5592, 0.7062, 0.6112], ["O", 0.0197, 0.817, 0.7763], ["O", 0.2466, 0.6312, 0.74], ["O", 0.2659, 0.2359, 0.8723], ["Tm", 0.3832, 0.9695, 0.6427]]}, "definitions": "The barrier for holes is the channel's valence edge less the insulator's, and that for electrons is the insulator's conduction edge less the channel's. By our own rule, the glass's valence edge passes over one filled level for every 20 anions, which in oxides usually puts it 0.2 to 0.7 eV under the highest, and with nitrogen can put it further. Its conduction edge passes over up to as many empty levels that are spread over fewer than ten atoms.", "run_times": ["r²SCAN and HSE06 on the channel's crystal in our DFT code (8 atoms): 9 s on 16 vCPUs (AMD EPYC).", "melt, quench and vibrations of the glass with PET-MAD, 6 runs (100 atoms): 1,040 to 2,305 s each on 4 vCPUs (AMD EPYC, Intel Xeon).", "r²SCAN relaxation of the glass in our DFT code, 6 runs (100 atoms): 101 to 878 s each on 16 vCPUs (AMD EPYC, Intel Xeon).", "levels of the glass in our DFT code, once with HSE06 and twice with dielectric-dependent PBE0, 6 runs (100 atoms): 205 to 472 s each on 16 vCPUs (AMD EPYC, Intel Xeon).", "melt and quench of the insulator on the channel with PET-MAD, 10 runs (230 atoms): 576 to 1,562 s each on 16 vCPUs (AMD EPYC, Intel Xeon).", "r²SCAN relaxation of the stack in our DFT code, 10 runs (230 atoms): 141 to 214 s each on 16 vCPUs (AMD EPYC, Intel Xeon)."]}